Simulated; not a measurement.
{"material": "La₀.₅Bi₀.₅ScO₃/PbSnO₃ on La₀.₅Bi₀.₅ScO₃(001)", "family": "junctions of perovskite oxides", "design": {"substrate": "La0.5Bi0.5ScO3", "face": "001", "first": "La0.5Bi0.5ScO3", "second": "PbSnO3"}, "junction": "La₀.₅Bi₀.₅ScO₃/PbSnO₃ on La₀.₅Bi₀.₅ScO₃(001)", "structure": "perovskite", "substrate": "La₀.₅Bi₀.₅ScO₃", "face": "(001)", "method": {"program": "dft", "version": "0.2.0 for most permittivities and relaxations of superlattices", "settings": "PAW at 520 eV. Each layer is relaxed in r²SCAN as a strained bulk crystal. Its band edges are those of a dielectric-dependent hybrid, which is PBE0 with its share of exact exchange set once to the inverse of the layer's electronic permittivity in r²SCAN. r²SCAN adds the shifts from a finer k-mesh and from spin–orbit coupling. The potentials at the atoms of an r²SCAN superlattice line up the two layers, whose middles are held while the interfaces relax, and the barriers are the mean of its two interfaces'."}, "check_against_measurements": {"summary": "The barrier for holes was compared with five measured junctions (Schafranek et al., 2011; Treske et al., 2015; Baniecki et al., 2017; Kim et al., 2019; Hoffmann et al., 2026), which are too few for a verdict. Two of the five are photoemission values that their authors think 0.3 and 0.4 eV too small, and two more junctions were left out since laboratories disagree. Its mean error was 0.58 eV in a value, more than the measured values' mean size of 0.34 eV, and 0.43 eV in a change between two junctions, which beats predicting no change (0.73 eV) only through one of the five. Two barriers calculated as 1.1 eV were measured as 0.16 and 0.30 eV, and one calculated as −0.54 eV as 0.15 eV. HSE06, which hadn't been chosen beforehand, did better on the same five, with 0.37 eV in a value and 0.16 eV in a change. The barrier for electrons did worse than predicting no change, with a mean error of 1.2 eV on six junctions, whose values were derived from valence offsets and gaps, or from tunnelling fits that their authors call underestimates (Kim et al., 2017 and 2019; Cho et al., 2021). Alloys and the gaps are unchecked.", "properties": {"barrier for holes": {"bar": "missed, with too few cases, an error in a change of 0.43 eV, against a bar of 0.35 and 0.73 for predicting no change, and an error in a value of 0.58 eV, against a bar of 0.17", "least_change_taken_as_resolved": "0.75 eV"}}, "failed": {"barrier for electrons": "an error in a change of 0.83 eV, against a bar of 0.13 and 0.27 for predicting no change"}}, "warnings": "An alloy is one small ordered cell, the interfaces are undoped, and the atoms don't vibrate. Whether a layer could be grown, or would relax its strain, separate or take another structure, is untested. Each bulk layer keeps a centre of inversion, so a ferroelectric is calculated unpolarised. The superlattice's free planes can polarise. In five junctions with a titanate, barring their moves in the plane changed the r²SCAN line-up by up to 0.05 eV. Relaxed in the DFT code's r²SCAN, eleven alloys' lattice constants lay from 0.1% below to 0.8% above the interpolated ones, so an alloy's strains can be out by that much. Two B cations in equal amounts are in rock-salt order, whose gap may be far from a random alloy's. The layers share an AO plane at one interface and a BO₂ plane at the other, and the barriers are the mean of the two. Those planes leave no charge even where the cations' valences differ, so any electron gas is left out.", "definitions": "The barrier for electrons is the second layer's conduction edge less the first's, and that for holes is the first's valence edge less the second's. Of the four methods, the last is the result, and the only one that the check against measurements speaks of. The substrate only sets the lattice in the plane. Strain is positive under tension, against a lattice that in an alloy is interpolated linearly between calculated ones.", "barriers_from_the_first_layer_into_the_second_eV": {"r²SCAN": {"electrons": -1.397, "holes": 0.088}, "HSE06": {"electrons": -1.527, "holes": 0.173}, "dielectric-dependent hybrid": {"electrons": -1.566, "holes": 0.101}, "that hybrid with spin–orbit coupling": {"electrons": -0.936, "holes": 0.114}}, "calculated_alignment": "staggered (type II)", "layers": [{"material": "La₀.₅Bi₀.₅ScO₃", "is_an_ordered_model_of_an_alloy": true, "strains_along_the_cell_vectors_in_the_plane_percent": [0.0, 0.0], "principal_strains_in_the_plane_percent": [0.0, 0.0], "strain_along_the_growth_percent": 0.16, "mean_bonds_A": {"Sc–O": 2.114}, "mean_B_O_B_angles_degrees": {"in the plane": 146.1, "across the plane": 146.1}, "electronic_permittivity_r2scan": 5.33, "share_of_exact_exchange": 0.188, "orbitals_of_the_edges_r2scan": {"valence": {"O 2p": 0.802, "La 5d": 0.007, "La 4f": 0.01, "Bi 6s": 0.16, "Bi 6p": 0.013}, "conduction": {"O 2s": 0.057, "O 2p": 0.153, "Sc 3d": 0.211, "La 5d": 0.021, "La 4f": 0.03, "Bi 6p": 0.515}}, "gap_eV": {"r²SCAN": 3.518, "HSE06": 4.249, "dielectric-dependent hybrid": 4.503, "that hybrid with spin–orbit coupling": 3.841}, "structure_before_relaxing_A": {"symbols": ["O", "O", "O", "O", "O", "O", "O", "O", "O", "O", "O", "O", "Sc", "Sc", "Sc", "Sc", "La", "Bi", "La", "Bi"], "cell": [[5.715, 0.0, 0.0], [0.0, 5.715, 0.0], [0.0, 0.0, 8.082]], "positions": [[1.285875, 1.571625, -0.202056], [4.143375, 1.285875, 0.202056], [1.571625, 4.429125, -0.202056], [4.429125, 4.143375, 0.202056], [0.285742, 0.0, 2.0205], [2.571758, 2.8575, 2.0205], [1.285875, 1.571625, 4.243056], [4.143375, 1.285875, 3.838944], [1.571625, 4.429125, 4.243056], [4.429125, 4.143375, 3.838944], [-0.285742, 0.0, 6.0615], [3.143242, 2.8575, 6.0615], [0.0, 0.0, 0.0], [2.8575, 2.8575, 0.0], [0.0, 0.0, 4.041], [2.8575, 2.8575, 4.041], [2.8575, 0.0, 2.0205], [0.0, 2.8575, 2.0205], [2.8575, 0.0, 6.0615], [0.0, 2.8575, 6.0615]]}, "structure_after_relaxing_A": {"symbols": ["O", "O", "O", "O", "O", "O", "O", "O", "O", "O", "O", "O", "Sc", "Sc", "Sc", "Sc", "La", "Bi", "La", "Bi"], "cell": [[5.715, 0.0, 0.0], [0.0, 5.715, 0.0], [0.0, 0.0, 8.095219]], "positions": [[1.134946, 1.727831, 7.595551], [3.952034, 1.107837, 0.348585], [1.762966, 4.607163, 7.746634], [4.580054, 3.987169, 0.499668], [0.543138, 0.193745, 2.023805], [2.218778, 3.004844, 2.023805], [1.134946, 1.727831, 4.547277], [3.952034, 1.107837, 3.699024], [1.762966, 4.607163, 4.396194], [4.580054, 3.987169, 3.547942], [5.171862, -0.193745, 6.071414], [3.496222, 2.710156, 6.071414], [0.0, 0.0, -0.0], [2.8575, 2.8575, -0.0], [0.0, 0.0, 4.047609], [2.8575, 2.8575, 4.047609], [2.888488, -0.229472, 2.023805], [-0.061636, 2.673744, 2.023805], [2.826512, 0.229472, 6.071414], [0.061636, 3.041256, 6.071414]]}}, {"material": "PbSnO₃", "is_an_ordered_model_of_an_alloy": false, "strains_along_the_cell_vectors_in_the_plane_percent": [-0.76, -0.76], "principal_strains_in_the_plane_percent": [-0.76, -0.76], "strain_along_the_growth_percent": 0.76, "mean_bonds_A": {"Sn–O": 2.063}, "mean_B_O_B_angles_degrees": {"in the plane": 159.0, "across the plane": 161.1}, "electronic_permittivity_r2scan": 5.58, "share_of_exact_exchange": 0.179, "orbitals_of_the_edges_r2scan": {"valence": {"O 2p": 0.786, "Pb 6s": 0.201}, "conduction": {"O 2s": 0.125, "O 2p": 0.258, "Sn 5s": 0.562, "Pb 6s": 0.046, "Pb 6p": 0.008}}, "gap_eV": {"r²SCAN": 2.21, "HSE06": 2.895, "dielectric-dependent hybrid": 3.039, "that hybrid with spin–orbit coupling": 3.02}, "structure_before_relaxing_A": {"symbols": ["O", "O", "O", "O", "O", "O", "O", "O", "O", "O", "O", "O", "Sn", "Sn", "Sn", "Sn", "Pb", "Pb", "Pb", "Pb"], "cell": [[5.715, 0.0, 0.0], [0.0, 5.715, 0.0], [0.0, 0.0, 8.181563]], "positions": [[1.285875, 1.571625, -0.204551], [4.143375, 1.285875, 0.204551], [1.571625, 4.429125, -0.204551], [4.429125, 4.143375, 0.204551], [0.285734, 0.0, 2.045391], [2.571766, 2.8575, 2.045391], [1.285875, 1.571625, 4.295332], [4.143375, 1.285875, 3.886231], [1.571625, 4.429125, 4.295332], [4.429125, 4.143375, 3.886231], [-0.285734, 0.0, 6.136172], [3.143234, 2.8575, 6.136172], [0.0, 0.0, 0.0], [2.8575, 2.8575, 0.0], [0.0, 0.0, 4.090781], [2.8575, 2.8575, 4.090781], [2.8575, 0.0, 2.045391], [0.0, 2.8575, 2.045391], [2.8575, 0.0, 6.136172], [0.0, 2.8575, 6.136172]]}, "structure_after_relaxing_A": {"symbols": ["O", "O", "O", "O", "O", "O", "O", "O", "O", "O", "O", "O", "Sn", "Sn", "Sn", "Sn", "Pb", "Pb", "Pb", "Pb"], "cell": [[5.715, 0.0, 0.0], [0.0, 5.715, 0.0], [0.0, 0.0, 8.205533]], "positions": [[1.225882, 1.62825, 7.962358], [4.083382, 1.22925, 0.243175], [1.631618, 4.48575, 7.962358], [4.489118, 4.08675, 0.243175], [0.339963, 0.039668, 2.051383], [2.517537, 2.897168, 2.051383], [1.225882, 1.62825, 4.345941], [4.083382, 1.22925, 3.859592], [1.631618, 4.48575, 4.345941], [4.489118, 4.08675, 3.859592], [5.375037, -0.039668, 6.15415], [3.197463, 2.817832, 6.15415], [0.0, 0.0, -0.0], [2.8575, 2.8575, -0.0], [0.0, 0.0, 4.102766], [2.8575, 2.8575, 4.102766], [2.867023, -0.095235, 2.051383], [-0.009523, 2.762265, 2.051383], [2.847977, 0.095235, 6.15415], [0.009523, 2.952735, 6.15415]]}}], "superlattice": {"thicknesses_A": {"La₀.₅Bi₀.₅ScO₃": 22.3, "PbSnO₃": 26.7}, "atoms_held": [1, 3, 6, 8, 11, 14, 17, 20, 23, 26, 29, 31, 34, 36, 39, 42, 45, 48, 51, 53, 56, 59, 63, 66, 70, 73, 76, 79, 82, 85, 89, 92, 95, 98, 102, 105, 108, 111, 115, 118], "structure_before_relaxing_A": {"symbols": ["O", "O", "O", "O", "O", "O", "O", "O", "O", "O", "O", "O", "O", "O", "O", "O", "O", "O", "O", "O", "O", "O", "O", "O", "O", "O", "O", "O", "O", "O", "O", "O", "O", "Sc", "Sc", "Sc", "Sc", "Sc", "Sc", "Sc", "Sc", "Sc", "Sc", "Sc", "La", "La", "La", "Bi", "Bi", "Bi", "La", "La", "Bi", "Bi", "Bi", "O", "O", "O", "O", "O", "O", "O", "O", "O", "O", "O", "O", "O", "O", "O", "O", "O", "O", "O", "O", "O", "O", "O", "O", "O", "O", "O", "O", "O", "O", "O", "O", "O", "O", "O", "O", "O", "O", "O", "Sn", "Sn", "Sn", "Sn", "Sn", "Sn", "Sn", "Sn", "Sn", "Sn", "Sn", "Sn", "Sn", "Pb", "Pb", "Pb", "Pb", "Pb", "Pb", "Pb", "Pb", "Pb", "Pb", "Pb", "Pb", "Pb"], "cell": [[5.715, 0.0, 0.0], [0.0, 5.715, 0.0], [0.0, 0.0, 48.929834]], "positions": [[1.134946, 1.727831, 48.430167], [1.134946, 1.727831, 7.595551], [1.134946, 1.727831, 15.69077], [3.952034, 1.107837, 8.443804], [3.952034, 1.107837, 16.539023], [1.762966, 4.607163, 48.58125], [1.762966, 4.607163, 7.746634], [1.762966, 4.607163, 15.841853], [4.580054, 3.987169, 8.594887], [4.580054, 3.987169, 16.690106], [0.543138, 0.193745, 2.023805], [0.543138, 0.193745, 10.119024], [0.543138, 0.193745, 18.214243], [2.218778, 3.004844, 2.023805], [2.218778, 3.004844, 10.119024], [2.218778, 3.004844, 18.214243], [1.134946, 1.727831, 4.547277], [1.134946, 1.727831, 12.642496], [1.134946, 1.727831, 20.737715], [3.952034, 1.107837, 3.699024], [3.952034, 1.107837, 11.794243], [3.952034, 1.107837, 19.889462], [1.762966, 4.607163, 4.396194], [1.762966, 4.607163, 12.491413], [1.762966, 4.607163, 20.586632], [4.580054, 3.987169, 3.547942], [4.580054, 3.987169, 11.643161], [4.580054, 3.987169, 19.73838], [5.171862, 5.521255, 6.071414], [5.171862, 5.521255, 14.166633], [3.496222, 2.710156, 6.071414], [3.496222, 2.710156, 14.166633], [3.496222, 2.710156, 22.261852], [-0.0, -0.0, 0.0], [-0.0, -0.0, 8.095219], [-0.0, -0.0, 16.190438], [2.8575, 2.8575, 8.095219], [2.8575, 2.8575, 16.190438], [-0.0, -0.0, 4.047609], [-0.0, -0.0, 12.142828], [-0.0, -0.0, 20.238047], [2.8575, 2.8575, 4.047609], [2.8575, 2.8575, 12.142828], [2.8575, 2.8575, 20.238047], [2.888488, 5.485528, 2.023805], [2.888488, 5.485528, 10.119024], [2.888488, 5.485528, 18.214243], [5.653364, 2.673744, 2.023805], [5.653364, 2.673744, 10.119024], [5.653364, 2.673744, 18.214243], [2.826512, 0.229472, 6.071414], [2.826512, 0.229472, 14.166633], [0.061636, 3.041256, 6.071414], [0.061636, 3.041256, 14.166633], [0.061636, 3.041256, 22.261852], [1.225882, 1.62825, 24.070061], [1.225882, 1.62825, 32.275594], [1.225882, 1.62825, 40.481127], [4.083382, 1.22925, 24.556411], [4.083382, 1.22925, 32.761944], [4.083382, 1.22925, 40.967477], [4.083382, 1.22925, 0.243175], [1.631618, 4.48575, 24.070061], [1.631618, 4.48575, 32.275594], [1.631618, 4.48575, 40.481127], [4.489118, 4.08675, 24.556411], [4.489118, 4.08675, 32.761944], [4.489118, 4.08675, 40.967477], [4.489118, 4.08675, 0.243175], [0.339963, 0.039668, 26.364619], [0.339963, 0.039668, 34.570152], [0.339963, 0.039668, 42.775685], [2.517537, 2.897168, 26.364619], [2.517537, 2.897168, 34.570152], [2.517537, 2.897168, 42.775685], [1.225882, 1.62825, 28.659177], [1.225882, 1.62825, 36.86471], [1.225882, 1.62825, 45.070243], [4.083382, 1.22925, 28.172828], [4.083382, 1.22925, 36.378361], [4.083382, 1.22925, 44.583894], [1.631618, 4.48575, 28.659177], [1.631618, 4.48575, 36.86471], [1.631618, 4.48575, 45.070243], [4.489118, 4.08675, 28.172828], [4.489118, 4.08675, 36.378361], [4.489118, 4.08675, 44.583894], [5.375037, 5.675332, 22.261853], [5.375037, 5.675332, 30.467386], [5.375037, 5.675332, 38.672919], [5.375037, 5.675332, 46.878452], [3.197463, 2.817832, 30.467386], [3.197463, 2.817832, 38.672919], [3.197463, 2.817832, 46.878452], [-0.0, -0.0, 24.313236], [-0.0, -0.0, 32.518769], [-0.0, -0.0, 40.724302], [2.8575, 2.8575, 24.313236], [2.8575, 2.8575, 32.518769], [2.8575, 2.8575, 40.724302], [2.8575, 2.8575, 0.0], [-0.0, -0.0, 28.416002], [-0.0, -0.0, 36.621535], [-0.0, -0.0, 44.827068], [2.8575, 2.8575, 28.416002], [2.8575, 2.8575, 36.621535], [2.8575, 2.8575, 44.827068], [2.867023, 5.619765, 26.364619], [2.867023, 5.619765, 34.570152], [2.867023, 5.619765, 42.775685], [5.705477, 2.762265, 26.364619], [5.705477, 2.762265, 34.570152], [5.705477, 2.762265, 42.775685], [2.847977, 0.095235, 22.261853], [2.847977, 0.095235, 30.467386], [2.847977, 0.095235, 38.672919], [2.847977, 0.095235, 46.878452], [0.009523, 2.952735, 30.467386], [0.009523, 2.952735, 38.672919], [0.009523, 2.952735, 46.878452]]}, "structure_after_relaxing_A": {"symbols": ["O", "O", "O", "O", "O", "O", "O", "O", "O", "O", "O", "O", "O", "O", "O", "O", "O", "O", "O", "O", "O", "O", "O", "O", "O", "O", "O", "O", "O", "O", "O", "O", "O", "Sc", "Sc", "Sc", "Sc", "Sc", "Sc", "Sc", "Sc", "Sc", "Sc", "Sc", "La", "La", "La", "Bi", "Bi", "Bi", "La", "La", "Bi", "Bi", "Bi", "O", "O", "O", "O", "O", "O", "O", "O", "O", "O", "O", "O", "O", "O", "O", "O", "O", "O", "O", "O", "O", "O", "O", "O", "O", "O", "O", "O", "O", "O", "O", "O", "O", "O", "O", "O", "O", "O", "O", "Sn", "Sn", "Sn", "Sn", "Sn", "Sn", "Sn", "Sn", "Sn", "Sn", "Sn", "Sn", "Sn", "Pb", "Pb", "Pb", "Pb", "Pb", "Pb", "Pb", "Pb", "Pb", "Pb", "Pb", "Pb", "Pb"], "cell": [[5.715, 0.0, 0.0], [0.0, 5.715, 0.0], [0.0, 0.0, 48.929834]], "positions": [[1.107249, 1.793513, 48.778456], [1.134946, 1.727831, 7.595551], [1.120079, 1.740795, 15.698273], [3.952034, 1.107837, 8.443804], [3.932202, 1.107786, 16.518278], [1.753728, 4.606517, 48.760205], [1.762966, 4.607163, 7.746634], [1.744621, 4.616415, 15.85554], [4.580054, 3.987169, 8.594887], [4.522716, 4.041762, 16.735638], [0.488805, 0.259361, 2.039519], [0.543138, 0.193745, 10.119024], [0.517617, 0.26844, 18.203107], [2.285451, 2.957239, 2.030118], [2.218778, 3.004844, 10.119024], [2.255836, 2.992698, 18.218094], [1.130604, 1.733271, 4.53221], [1.134946, 1.727831, 12.642496], [1.002853, 1.849747, 20.522646], [3.960974, 1.123085, 3.712389], [3.952034, 1.107837, 11.794243], [3.981546, 1.149718, 19.819874], [1.756517, 4.617324, 4.366068], [1.762966, 4.607163, 12.491413], [1.737528, 4.61876, 20.477044], [4.512851, 4.048844, 3.575091], [4.580054, 3.987169, 11.643161], [4.65451, 3.939619, 20.013251], [5.171607, 5.55096, 6.08678], [5.171862, 5.521255, 14.166633], [3.494784, 2.701075, 6.080111], [3.496222, 2.710156, 14.166633], [3.362199, 2.885198, 22.298714], [0.016242, -0.054771, -0.02685], [0.0, 0.0, 8.095219], [-0.028392, -0.007752, 16.17199], [2.8575, 2.8575, 8.095219], [2.878135, 2.869891, 16.190511], [-0.027255, -0.036254, 4.078057], [0.0, 0.0, 12.142828], [0.014015, 0.055317, 20.221457], [2.900385, 2.874696, 4.064821], [2.8575, 2.8575, 12.142828], [2.804868, 2.823416, 20.245352], [2.902793, 5.494322, 2.080247], [2.888488, 5.485528, 10.119024], [2.881565, 5.486359, 18.181774], [5.730187, 2.505874, 1.945061], [5.653364, 2.673744, 10.119024], [5.725184, 2.594848, 18.299689], [2.823735, 0.224427, 6.069673], [2.826512, 0.229472, 14.166633], [0.070738, 3.006924, 6.058967], [0.061636, 3.041256, 14.166633], [-0.11601, 3.207188, 22.090003], [1.232548, 1.639415, 23.96171], [1.225882, 1.62825, 32.275594], [1.224679, 1.63156, 40.479338], [4.113817, 1.254087, 24.632781], [4.083382, 1.22925, 32.761944], [4.09464, 1.243348, 40.968172], [4.06359, 1.273552, 0.421055], [1.637042, 4.477893, 24.007222], [1.631618, 4.48575, 32.275594], [1.632456, 4.491148, 40.474538], [4.504916, 4.094054, 24.603417], [4.489118, 4.08675, 32.761944], [4.479695, 4.098471, 40.964775], [4.456969, 4.092609, 0.431913], [0.376529, 0.012454, 26.366913], [0.339963, 0.039668, 34.570152], [0.345286, 0.053853, 42.769149], [2.510533, 2.884825, 26.362513], [2.517537, 2.897168, 34.570152], [2.510484, 2.926617, 42.761711], [1.258198, 1.601909, 28.695103], [1.225882, 1.62825, 36.86471], [1.249178, 1.628034, 45.045486], [4.105315, 1.243864, 28.162089], [4.083382, 1.22925, 36.378361], [4.139677, 1.297294, 44.536034], [1.618694, 4.465986, 28.680519], [1.631618, 4.48575, 36.86471], [1.630896, 4.489165, 45.05691], [4.473954, 4.107943, 28.152294], [4.489118, 4.08675, 36.378361], [4.434693, 4.142467, 44.550585], [5.360799, 5.509676, 22.300597], [5.37628, 5.671411, 30.467288], [5.375037, 5.675332, 38.672919], [5.441098, 5.861741, 46.84853], [3.205147, 2.823048, 30.467485], [3.197463, 2.817832, 38.672919], [3.155899, 2.983162, 46.882441], [0.01027, 0.029114, 24.330722], [0.0, 0.0, 32.518769], [0.000949, 0.000583, 40.720872], [2.862599, 2.852263, 24.319108], [2.8575, 2.8575, 32.518769], [2.854803, 2.859308, 40.719411], [2.843413, 2.859822, 0.005334], [0.012927, 0.004997, 28.416892], [0.0, 0.0, 36.621535], [-0.006482, -0.011521, 44.814549], [2.855922, 2.856763, 28.415294], [2.8575, 2.8575, 36.621535], [2.86264, 2.849427, 44.805326], [2.904487, 5.632056, 26.382699], [2.867023, 5.619765, 34.570152], [2.871966, 5.601428, 42.76417], [5.675919, 2.807084, 26.351832], [5.705477, 2.762265, 34.570152], [5.69069, 2.742719, 42.76157], [2.779356, 0.077444, 22.24694], [2.845057, 0.092072, 30.466884], [2.847977, 0.095235, 38.672919], [2.825445, -0.123155, 46.851362], [0.016544, 2.95281, 30.469538], [0.009523, 2.952735, 38.672919], [0.020397, 2.700636, 46.844169]]}}, "run_times": ["r²SCAN relaxation of a strained layer in the DFT code, 4 runs (20 atoms): 29 to 87 s each on 16 vCPUs (AMD EPYC, Intel Xeon).", "r²SCAN bands and permittivity of a strained layer in the DFT code, 2 runs (20 atoms): 70 to 101 s each on 16 vCPUs (AMD EPYC, Intel Xeon).", "r²SCAN, HSE06, dielectric-dependent hybrid and spin–orbit levels of a strained layer in the DFT code, 2 runs (20 atoms): 100 to 148 s each on 16 vCPUs (AMD EPYC).", "r²SCAN relaxation of the superlattice (120 atoms): 262 s on 16 vCPUs (AMD EPYC)."]}